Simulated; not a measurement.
{"formula": "Sr6Au2O", "space_group": "P2_1/c", "property": "orbital make-up of the electronic states", "method": {"name": "r²SCAN, with Löwdin's projections of the states", "program": "our DFT code", "known_error": "In our tests on 61 crystals, our DFT code and VASP agreed within 0.05 eV on a centre and 1 point on a share nine times in ten, but another choice of orbitals often changes a share by 10 to 60% of itself, and typically moves a centre by 0.1 eV, or by 0.3 for an early metal's d and 0.7 for a metal's p."}, "notes": ["Our DFT code projects the states on free atoms' orbitals, made orthogonal by Löwdin's method, and our own script averages over energy, so counts and shares are approximate.", "A shell's centre is the mean energy of the middle 80% of its filled states, over all its element's atoms, and its marks are the means around their 10% and 90% points. Its count includes its share of the bonds, so a formally empty shell has one too.", "What a shell has below the lowest energy that is counted, as in the 2s bands of N, O and F, is left out, so its count can be short.", "Energies are from the Fermi level, and states are counted down to −12 eV. A shell may have gaps between its marks, so its centre is a mean and needn't be a level. Weight in a distant band can pull a mark far out, and the centre too.", "Densities of states are of both spins, and are converged to about 5%, except beside narrow peaks and in dips. Those at the Fermi level are averaged over about 0.1 eV, so beside a steep edge they take in its tail.", "The rest of the states lies in shells that aren't named, such as most elements' outer s, or in no orbital, as between the atoms. Most metals' empty p shells aren't projected on, so their neighbours' counts and shares take in part of that weight.", "The empty d shell of Sr is projected on for the shares, and not for the counts.", "The d shell of Sr is wide enough to take in part of the neighbours' states, so its weight at the Fermi level can be too high.", "These states are calculated without spin–orbit coupling, which would split Au 5d."], "values": {"filled_shells": {"Au 5d": {"electrons_per_atom": 9.9, "centre_eV": -4.73, "lower_mark_eV": -4.9, "upper_mark_eV": -4.6}, "O 2p": {"electrons_per_atom": 5.4, "centre_eV": -4.24, "lower_mark_eV": -4.6, "upper_mark_eV": -3.9}}, "states_at_the_fermi_level_per_eV_per_atom": 0.64, "mean_states_per_eV_per_atom_in_ranges_from_the_fermi_level": {"−1.5 to 0 eV": 0.47, "−0.3 to 0 eV": 0.55, "0 to 0.3 eV": 0.74, "0 to 1.5 eV": 0.89}, "shares_at_the_fermi_level_percent": {"Sr 4d": 70, "Au 5d": 1, "O 2p": 1, "the rest": 28}, "states_at_the_fermi_level_per_eV_per_atom_of_its_element": {"Sr 4d": 0.67, "Au 5d": 0.039, "O 2p": 0.052}}, "structure": {"cell": {"a": 7.201, "b": 8.069, "c": 12.313, "beta": 123.38}, "sites": [["Sr", "4e", 0.1099, 0.0337, 0.2347], ["Sr", "4e", 0.2198, 0.6992, 0.0625], ["Sr", "4e", 0.359, 0.1647, 0.0567], ["Au", "4e", 0.2955, 0.1081, 0.7555], ["O", "2a", 0, 0, 0]], "relaxed_in": "r²SCAN", "starting_structure": "a calculated one from the Alexandria database"}, "ground_state": {"method": "r²SCAN", "program": "our DFT code", "energy_above_hull_meV_per_atom": 50, "magnetic_order": "none"}, "notes_on_the_results": {"notes": ["Within 1.5 eV of the Fermi level the density of states, per eV and atom and averaged over about 0.1 eV, is highest (1.11) at +1.25 eV. Within 1.5 eV of the Fermi level it is lowest (0.32) at −0.50 eV."]}, "run_times": {"this_property": ["Our DFT code, r²SCAN single point with density of states, 2 runs (18 atoms, 100 k-points, 504-point k-mesh for the density of states): 3.4 to 3.9 min each on 16 vCPUs (Intel Xeon).", "Of these, the runs added for the analysis of the shells (methods run: r²SCAN) used 54 vCPU-minutes.", "Of these, the runs added for the analysis of the Fermi level (methods run: r²SCAN) used 62 vCPU-minutes.", "A calculation may also rest on runs that weren't added for it."]}}